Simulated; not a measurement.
{"formula": "InTe", "space_group": "Fm-3m", "property": "the optical frequencies, with the atoms that move in each", "method": {"name": "lattice dynamics at Γ, starting from the crystal as relaxed in HSEsol", "program": "our DFT code", "run_in": "HSEsol", "as_run": ["Our DFT code calculated the vibrations at Γ from displacements in HSEsol, for the relaxed crystal. No second code here has checked a metal's vibrations in a hybrid."], "in_general": "The harmonic frequencies at the zone centre of the primitive cell are calculated in the ground state's own method and magnetic order, for a metal or an insulator. They leave out the longitudinal shift, anharmonicity and the rest of the zone, so they can't show that a crystal is stable. Against 15 or more crystals' measurements, r²SCAN's and HSE06's highest frequency was typically 2 or 3% off, more if soft. Our DFT code gives the force constants, or VASP the forces on displaced atoms, from which our own scripts take them. The scripts impose the crystal's symmetry and the acoustic sum rule, and find the modes."}, "caution": "Some of these results are doubtful; see the notes after them.", "values": {"lowest_optical_vibration_at_Γ_in_cm⁻¹": 86, "highest_vibration_at_Γ_without_the_longitudinal_shift_in_cm⁻¹": 86}, "structure": {"cell": {"a": 6.148}, "sites": [["In", "4a", 0, 0, 0], ["Te", "4b", 0.5, 0.5, 0.5]], "relaxed_in": "HSEsol", "starting_structure": "a measured one from the Crystallography Open Database"}, "notes_on_the_results": {"notes": ["Our DFT code calculated the vibrations at Γ from displacements in HSEsol, for the relaxed crystal. No second code here has checked a metal's vibrations in a hybrid.", "Optical vibrations at Γ in cm⁻¹: 86 (×3). Its kinetic energy is 53% In and 47% Te.", "Each element's frequency in cm⁻¹, if one of its atoms moved in every primitive cell, all in step, with the other atoms held, as a root mean square over sites and directions: In 62 and Te 59. The root mean square of all the frequencies at Γ, with the three acoustic ones as zero, is 61 cm⁻¹."]}, "run_times": {"this_calculation": ["Our DFT code, HSEsol finite-difference Γ-point phonons with their ground state (2 atoms, 15×15×15 k-mesh): 3.0 min on 32 vCPUs (Intel Xeon).", "Our DFT code, r²SCAN single point with band energies (2 atoms, 9×9×9 k-mesh, bands at 132 k-points): 5 s on 4 vCPUs (AMD EPYC).", "Together these used 96 vCPU-minutes."]}}